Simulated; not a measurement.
{"formula": "NaMnHfS4", "space_group": "Cm", "property": "electric field gradients and quadrupole couplings", "method": {"name": "r²SCAN", "program": "dft", "known_error": "In our tests on 74 crystals, none a known magnet or with a U, 83 quadrupole couplings lay typically 10% from the measured ones, but small ones can be far off, and in four salts with nearly degenerate d orbitals Fe's Mössbauer splittings were mostly 1.6 to 3 times too large."}, "notes": ["The gradients are for atoms at rest. Vzz is the tensor's principal value of largest size. A coupling is the size of eQVzz/h, for the isotope's tabulated quadrupole moment Q (Stone, IAEA, INDC(NDS)-0833, 2021). A site's number counts its element's sites in the structure's order.", "Spin–orbit coupling is left out, which can move the gradients at and beside Hf. In our tests it moved some heavy elements' by next to nothing, and Bi's in Bi₂Se₃ by over half.", "The gradients are those of the magnetic state, whose order, uneven filling of the orbitals or slight distortion can give a site a gradient or an asymmetry that the structure's symmetry forbids. Where it makes a site's atoms differ, the largest is given. An NQR line leaves out the hyperfine field of that order, which would split it.", "The remaining notes are on the crystal's structure and ground state.", "r²SCAN can give a metal moments that are too large, or that the real one lacks, and can choose the wrong order."], "caution": "Some of these results are doubtful; see the notes after them.", "structure": {"cell": {"a": 13.861, "b": 3.664, "c": 6.13, "beta": 95.76}, "sites": [["Na", "2a", 0, 0, 0], ["Mn", "2a", 0.2523, 0, 0.1061], ["Hf", "2a", 0.7489, 0, 0.5952], ["S", "2a", 0.148, 0, 0.3996], ["S", "2a", 0.3517, 0, 0.8033], ["S", "2a", 0.649, 0, 0.9153], ["S", "2a", 0.8531, 0, 0.2894]], "relaxed_in": "r²SCAN", "starting_structure": "a calculated one, made by putting other elements into a structure from the Materials Project or the Crystallography Open Database and relaxing it with the learned potential PET-OMat"}, "values": {"sites": {"Na": {"Vzz_1e21_V_per_m2": -0.7, "asymmetry": 0.35, "Vzz_axis": "at 28° to its shortest bond (to S)", "isotope": "23Na", "quadrupole_coupling_size_MHz": 1.77, "highest_NQR_line_MHz": 0.901}, "Mn": {"Vzz_1e21_V_per_m2": 2.11, "asymmetry": 0.25, "isotope": "55Mn", "quadrupole_coupling_size_MHz": 16.9, "highest_NQR_line_MHz": 5.0}, "Hf": {"Vzz_1e21_V_per_m2": -13.3, "asymmetry": 0.12, "isotope": "177Hf", "quadrupole_coupling_size_MHz": 1081, "highest_NQR_line_MHz": 231}, "S1": {"Vzz_1e21_V_per_m2": 5.78, "asymmetry": 0.05, "isotope": "33S", "quadrupole_coupling_size_MHz": 9.69, "highest_NQR_line_MHz": 4.85}, "S2": {"Vzz_1e21_V_per_m2": 4.76, "asymmetry": 0.1, "isotope": "33S", "quadrupole_coupling_size_MHz": 7.99, "highest_NQR_line_MHz": 4.0}, "S3": {"Vzz_1e21_V_per_m2": -4.49, "asymmetry": 0.64, "isotope": "33S", "quadrupole_coupling_size_MHz": 7.54, "highest_NQR_line_MHz": 4.01}, "S4": {"Vzz_1e21_V_per_m2": -5.65, "asymmetry": 0.75, "isotope": "33S", "quadrupole_coupling_size_MHz": 9.48, "highest_NQR_line_MHz": 5.16}}}, "ground_state": {"method": "r²SCAN", "program": "dft", "energy_above_hull_meV_per_atom": 35, "magnetic_order": "ferromagnetic", "kind_of_order_is_decided_in_this_method": false}, "notes_on_the_results": {"notes": ["At Mn, Hf, S1, S2, S3 and S4, a coarser mesh of k-points may change the gradient by up to a quarter, or by 0.04 × 10²¹ V/m² where it is small.", "The remaining notes are on the crystal's structure and ground state.", "The magnetic order is undecided, since the lowest states are too close to rank with confidence.", "The ground state's bands, in r²SCAN, touch or overlap only slightly, and that functional can close a real gap."]}, "run_times": {"this_property": ["r²SCAN single point with electric field gradients, 2 runs (7 atoms, spin-polarised): 71 s (2,880 k-points) and 88 s (1,152 k-points) on 16 vCPUs."]}}